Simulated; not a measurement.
{"formula": "YSc2SnN", "space_group": "P4/mmm", "property": "Mössbauer parameters", "of": {"nucleus": "119Sn"}, "method": {"name": "r²SCAN", "program": "dft", "known_error": "In our tests its isomer shifts missed 27 measured ones by 0.12 mm/s on average, and its splittings were typically a quarter off, and too large for tin(II)."}, "notes": ["The parameters are for atoms at rest. Velocities are for the γ ray of 23.87 keV. The splitting has the sign of eQVzz, for the excited level's tabulated quadrupole moment Q of −132 mb (Stone, IAEA, INDC(NDS)-0833, 2021).", "The isomer shift is against CaSnO₃ or SnO₂, from the density at the nucleus by a straight line that is fitted to the measured shifts of 27 sites. How well it ranks similar crystals hasn't been tested.", "Spin–orbit coupling is left out, which can move the gradients at and beside Sn. In our tests it moved some heavy elements' by next to nothing, and Bi's in Bi₂Se₃ by over half."], "structure": {"cell": {"a": 4.486, "c": 4.753}, "sites": [["Y", "1a", 0, 0, 0], ["Sc", "2e", 0, 0.5, 0.5], ["Sn", "1c", 0.5, 0.5, 0], ["N", "1b", 0, 0, 0.5]], "relaxed_in": "r²SCAN", "starting_structure": "a calculated one from the Alexandria database"}, "values": {"sites": {"Sn": {"isomer_shift_mm_per_s": 1.61, "quadrupole_splitting_mm_per_s": -0.5, "Vzz_1e21_V_per_m2": 6.07, "asymmetry": 0, "Vzz_axis": "along c"}}}, "ground_state": {"method": "r²SCAN", "program": "dft", "energy_above_hull_meV_per_atom": 99, "magnetic_order": "none"}, "notes_on_the_results": {"notes": ["By Löwdin's projections, Sn's valence shell holds 1.35 s and 3.38 p electrons, of which the p orbital along the axis of Vzz holds 1.13 electrons, and the two across it 1.13 each on average. These counts move charge from anions to cations, so they compare only between sites with like neighbours, and to about 0.03 electron. In our tests an imbalance of under 0.2 electron followed the gradient poorly. In a few test crystals an s electron was worth about +3.6 mm/s of shift, and a p electron −0.4."]}, "run_times": {"this_property": ["r²SCAN single point with electric field gradients, 2 runs (5 atoms): 13 s (1,936 k-points) and 24 s (3,888 k-points) on 4 vCPUs (AMD EPYC).", "r²SCAN single point (5 atoms, 896 k-points): 12 s on 4 vCPUs (AMD EPYC).", "Together these used 3.3 vCPU-minutes."]}}